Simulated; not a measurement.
{"formula": "Mg3Si2O5(OH)4", "space_group": "P6_3cm", "property": "orbital make-up of the electronic states", "method": {"name": "r²SCAN+rVV10, with Löwdin's projections of the states", "program": "our DFT code", "known_error": "In our tests on 61 crystals, our DFT code and VASP agreed within 0.05 eV on a centre and 1 point on a share nine times in ten, but another choice of orbitals often changes a share by 10 to 60% of itself, and typically moves a centre by 0.1 eV, or by 0.3 for an early metal's d and 0.7 for a metal's p."}, "notes": ["Our DFT code projects the states on free atoms' orbitals, made orthogonal by Löwdin's method, and our own script averages over energy, so counts and shares are approximate.", "A shell's centre is the mean energy of the middle 80% of its filled states, over all its element's atoms, and its marks are the means around their 10% and 90% points. Its count includes its share of the bonds, so a formally empty shell has one too.", "What a shell has below the lowest energy that is counted, as in the 2s bands of N, O and F, is left out, so its count can be short.", "Energies are from the valence-band top, and states are counted down to −12 eV. A shell may have gaps between its marks, so its centre is a mean and needn't be a level. Weight in a distant band can pull a mark far out, and the centre too.", "The shares of the highest filled and the lowest empty state are means over any states that are degenerate with them. Those within 0.3 eV can differ, since a flatter band nearby can outweigh that state.", "The remaining notes are on the crystal's structure and ground state.", "The gap in r²SCAN+rVV10 is typically 20 to 30% too narrow, by our tests."], "caution": "Some of these results are doubtful; see the notes after them.", "values": {"filled_shells": {"H 1s": {"electrons_per_atom": 0.3, "centre_eV": -5.2, "lower_mark_eV": -6.2, "upper_mark_eV": -3.5}, "Si 3p": {"electrons_per_atom": 0.9, "centre_eV": -5.21, "lower_mark_eV": -7.7, "upper_mark_eV": -2.8}, "O 2p": {"electrons_per_atom": 5.3, "centre_eV": -2.8, "lower_mark_eV": -6.1, "upper_mark_eV": -0.6}}, "shares_within_0.3_eV_of_the_valence_band_top_percent": {"O 2p": 98, "the rest": 1}, "shares_within_0.3_eV_of_the_conduction_band_bottom_percent": {"H 1s": 24, "O 2p": 5, "Si 3p": 3, "the rest": 68}, "shares_of_the_highest_filled_state_percent": {"O 2p": 99, "the rest": 1}, "shares_of_the_lowest_empty_state_percent": {"H 1s": 24, "O 2p": 3, "Si 3p": 2, "the rest": 72}}, "structure": {"cell": {"a": 5.302, "c": 14.436}, "sites": [["Mg", "6c", 0.3316, 0, 0], ["H", "2a", 0, 0, 0.1445], ["H", "6c", 0.3471, 0, 0.3665], ["Si", "4b", "1/3", "2/3", 0.1918], ["O", "2a", 0, 0, 0.0781], ["O", "4b", "1/3", "2/3", 0.0814], ["O", "6c", 0.3344, 0, 0.4329], ["O", "6c", 0.4889, 0, 0.2336]], "relaxed_in": "r²SCAN+rVV10", "starting_structure": "a measured one from the Crystallography Open Database"}, "ground_state": {"method": "r²SCAN+rVV10", "program": "our DFT code", "energy_above_hull_meV_per_atom": 0, "magnetic_order": "none"}, "notes_on_the_results": {"notes": ["The rest of the states lies in shells that aren't named, such as most elements' outer s, or in no orbital, as between the atoms. At the conduction-band bottom it is so large that the named shells are a poor description. Most metals' empty p shells aren't projected on, so their neighbours' counts and shares take in part of that weight."]}, "run_times": {"this_property": ["Our DFT code, r²SCAN+rVV10 single point with density of states (36 atoms, 108 k-points, 576-point k-mesh for the density of states): 60 s on 16 vCPUs (Intel Xeon)."]}}